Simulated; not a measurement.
{"step": "Si2* → 2 Si*", "face": "C54-TiSi₂(111)", "about": "Part of a survey of atoms and small clusters of C, B, Si and P, some with N or O, which a precursor or co-reactant might leave in the thermal atomic layer deposition of TiSi2 on itself. The slab was cut from the crystal at rev-vdW-DF2's lattice (a = 4.805, b = 8.267, c = 8.541 Å), and is 6.9 Å thick, with its lowest 42% of atoms held and Si outermost. In rev-vdW-DF2 it had the lowest surface energy of 26 endings of 9 low-index faces that aren't polar, each in its smallest cell, at chemical potentials midway between those of the film's equilibria with its two neighbouring solids. In rev-vdW-DF2's tests of this slab with Cl, CO and an adatom, a finer k-mesh than the energies' moved an energy of adsorption by up to 0.01 eV (1.1%), a wider cell (where the site was the same) by 0.006 eV (0.5%), and more held layers by 0.04 eV (3.5%), where the percentages are of those energies' mean size. The film is taken to be this form of the crystal, though it may grow in another, or be amorphous.", "method": "Plane-wave PAW DFT in our DFT code. rev-vdW-DF2 made the structures and vibrations, from starts that learned potentials proposed, and r²SCAN+rVV10, optB88-vdW and RPBE are single points on those structures. optB88-vdW is close kin to rev-vdW-DF2, so their agreement shows little, and RPBE has no dispersion, so it binds large fragments too weakly. A star marks what is adsorbed. Each fragment is alone in its cell on a clean face, where a film that grows is crowded and rough. Energies are electronic, with no zero-point energy unless they say so. The slab is Ti24Si48, with its lowest 30 atoms held, in a cell of 1.36 nm² by 22.5 Å, with a dipole correction. Its k-mesh is 2×2 shifted for structures and 3×3 for energies, which are extrapolated from a Gaussian smearing of 0.2 eV. Each energy had a search for lower electronic states. rev-vdW-DF2's also tested for a magnet, and the other methods have spin only where it found one. Wavenumbers are with the slab held still, so by the reduced mass the stretch of a bond to one of its atoms is too low, by up to about half where that atom is much the lighter. Reactants and products are each at their lowest found, and apart, from runs that aren't among those timed here. Atoms count as bonded within 1.22 times the sum of their covalent radii plus 0.1 Å, and hollows of different stacking aren't told apart.", "search": "The learned potential PET-MAD began 18 scans and 40 guesses with the bonds half made, and refined the lowest, which it also tried at 24 other places. Another learned potential climbed from 32 copies of the lowest tops. DFT tried 3 of the lowest paths, and a lower one may exist. Moves between sites and conformers are taken to be faster than the step. One calculator jumped between all these structures, which is the likely cause of any warning on its trajectory's energy.", "known_errors": ["Against 15 barriers of small molecules on Ru, Rh, Ir and NiAl, derived from measurements (three are those of functionals that match molecular beams, one of them RPBE), the mean absolute error was 0.41 eV (46% of the mean size) in rev-vdW-DF2, 0.50 (55%) in r²SCAN+rVV10, 0.35 (39%) in optB88-vdW and 0.16 (18%) in RPBE. On average rev-vdW-DF2 put the 7 from the gas 0.56 eV (77%) too low, the 5 splittings on the surface 0.29 eV (31%) too low and the 3 recombinations 0.28 eV (22%) too high. In rev-vdW-DF2, 29 differences between them of over 0.2 eV (0.87 on average) were 58% off, and 86% had the right sign. So rev-vdW-DF2 missed our pass mark (0.2 eV and 25%, with differences under 50% off and 85% right in sign). RPBE met it. Trends between faces are barely tested. No measured case had a halogen, a precursor or a large ligand, or was on Mo or a silicide.", "No measured case had B, Si, P, a bare cluster or a C–C scission, and the error in an energy of formation grows with each atom.", "A random 162 steps were searched again on PET-MAD alone, about three times as hard and from another seed. In rev-vdW-DF2 its top was over 0.1 eV lower (about 14% of a typical barrier) in 24, and that much higher in 11. Only 10 of the lower ones were converged saddles that lead to the products, and those were at most 0.5 eV lower.", "As a test of the program alone, VASP made r²SCAN+rVV10 single points on the same structures for 1099 steps of smaller fragments without spin. Its barriers differed from our DFT code's by a mean 0.004 eV (0.6% of their mean size), and by at most 0.03."], "outcome": "The top is a saddle that was converged on DFT's forces, with a negative curvature along its mode. DFT relaxations from its two sides gave the structures before and after it. Those could stop at 0.05 eV/Å, so either may be a shelf and no true minimum.", "top_above_the_reactants_eV": {"rev-vdW-DF2": 0.56, "r²SCAN+rVV10": 0.63, "optB88-vdW": 0.59, "RPBE": 0.52, "range": "0.11 eV, 19% of their mean size (0.07 eV without RPBE)"}, "reaction_energy_eV": {"rev-vdW-DF2": 0.43, "r²SCAN+rVV10": 0.38, "optB88-vdW": 0.39, "RPBE": 0.35, "range": "0.08 eV, 21% of their mean size (0.05 eV without RPBE)", "signs": "agree"}, "rates": {"about": "By transition-state theory, at kT/h over the highest in free energy of the top and the two sides, with no tunnelling, diffusion or count of equivalent paths. Where two fragments meet, a constant is per site, and is to be multiplied by both coverages. The adsorbate's atoms vibrate harmonically on a rigid slab, with imaginary modes and those under 50 cm⁻¹ raised to that, which understates the entropy of what is loosely bound.", "°C": [200, 300, 400], "forward": {"rev-vdW-DF2_zero_point_change_to_the_top_eV": -0.02, "rev-vdW-DF2_prefactor_over_the_top_at_300_°C_per_s": "5.6e+12", "log10_rate_constant_per_s": {"rev-vdW-DF2": [7.0, 8.0, 8.8], "r²SCAN+rVV10": [6.2, 7.4, 8.2], "optB88-vdW": [6.7, 7.7, 8.5], "RPBE": [7.4, 8.3, 9.0], "range": [1.2, 0.9, 0.8], "range_without_RPBE": [0.8, 0.6, 0.6]}}, "backward": {"rev-vdW-DF2_zero_point_change_to_the_top_eV": -0.02, "rev-vdW-DF2_prefactor_over_the_top_at_300_°C_per_s": "7.5e+12", "log10_rate_constant_per_s": {"rev-vdW-DF2": [11.7, 11.9, 12.1], "r²SCAN+rVV10": [10.4, 10.8, 11.2], "optB88-vdW": [10.9, 11.3, 11.5], "RPBE": [11.2, 11.5, 11.7], "range": [1.3, 1.1, 0.9], "range_without_RPBE": [1.3, 1.1, 0.9]}}}, "in_rev-vdW-DF2": {"apart": {"Si2*": "Si to 2 Si and 2 Ti (×2)", "Si*": "Si to 3 Si and 2 Ti"}, "along_the_path": {"before": {"eV_against_the_top_on_the_structures_mesh": -0.16, "parting_Si1–Si2_Å": 2.46, "bonded": "Si to 2 Si and 2 Ti; Si to 3 Si and 2 Ti"}, "top": {"eV_against_the_top_on_the_structures_mesh": 0.0, "parting_Si1–Si2_Å": 3.0, "bonded": "Si to 3 Si and 2 Ti (×2)"}, "after": {"eV_against_the_top_on_the_structures_mesh": -0.02, "parting_Si1–Si2_Å": 3.53, "bonded": "Si to 3 Si and 2 Ti (×2)"}}, "at_the_top": {"bonds_to_the_slab_Å": {"Si1–Si(s)": [2.46, 2.57, 2.67], "Si1–Ti(s)": [2.79, 2.81], "Si2–Si(s)": [2.37, 2.41, 2.43], "Si2–Ti(s)": [2.72, 3.12]}, "bader_charge_e": -0.23, "bader_charges_e": {"Si1": -0.11, "Si2": -0.12}, "work_function_eV": {"clean": 4.68, "with_it": 4.79}, "d_band_centre_of_the_bonded_atoms_when_clean_eV": 1.08, "largest_move_of_a_slab_atom_Å": 0.95, "wavenumbers_cm-1": "66 173 180 244 249 295", "structure_Å": "Si1 0.00 0.00 0.74; Si2 0.90 2.86 0.99; Ti(s) -0.89 -0.13 -1.90; Ti(s) 2.07 -0.82 -0.97; Si(s) 1.02 1.45 -0.97; Si(s) 0.48 -2.53 0.02; Si(s) -2.30 0.99 0.14; Ti(s) 2.01 3.75 -1.78; Ti(s) -0.99 2.96 -0.97; Si(s) 0.35 5.08 0.16; Si(s) 3.08 2.22 0.32"}}, "doubts": ["Some of these results are doubtful; see the notes after them."], "notes_on_the_results": {"doubts": ["Si* moves an atom of the slab by 0.77 Å, so it doesn't simply lie on the face as that was cut.", "On a rigid slab the saddle has no imaginary mode, so its lowest one is left out of the rates.", "The top moves an atom of the slab by 0.95 Å, so it doesn't simply lie on the face as that was cut."]}, "run_times": ["a search for a fragment's poses with the learned potential PET-MAD (74 atoms): 102 s on 16 vCPUs (AMD EPYC).", "a search for a step's saddles with the learned potential PET-MAD (74 atoms): 703 s on 16 vCPUs (Intel Xeon).", "rev-vdW-DF2 search for a saddle and its ends in our DFT code, with the learned potential PET-MAD choosing the steps, 2 runs (74 atoms): 349 s each on 16 vCPUs (AMD EPYC, Intel Xeon).", "rev-vdW-DF2 relaxation of a slab in our DFT code (72 atoms): 25 s on 16 vCPUs (AMD EPYC).", "rev-vdW-DF2 single point on a slab in our DFT code, with a search for lower electronic states, 3 runs (72 to 74 atoms): 15 to 176 s each on 16 vCPUs (AMD EPYC).", "r²SCAN+rVV10 single point on a slab in our DFT code, with a search for lower electronic states, 2 runs (72 to 74 atoms): 68 to 363 s each on 16 vCPUs (AMD EPYC, Intel Xeon).", "optB88-vdW single point on a slab in our DFT code, with a search for lower electronic states, 2 runs (72 to 74 atoms): 23 to 52 s each on 16 vCPUs (AMD EPYC, Intel Xeon).", "RPBE single point on a slab in our DFT code, with a search for lower electronic states, 2 runs (72 to 74 atoms): 31 to 53 s each on 16 vCPUs (AMD EPYC, Intel Xeon).", "searches for saddles and their ends with a learned potential, and not DFT (74 atoms): 25 s on one shared H100.", "rev-vdW-DF2 force constants of an adsorbate by finite differences in our DFT code (74 atoms): 105 s on 16 vCPUs (AMD EPYC)."]}